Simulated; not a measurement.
{"formula": "SrNi4SbAs2", "space_group": "P4/mmm", "property": "Mössbauer parameters", "of": {"nucleus": "121Sb"}, "method": {"name": "r²SCAN", "program": "dft", "known_error": "In our tests its isomer shifts missed 16 measured ones by 0.5 mm/s on average, and its quadrupole couplings missed 83 measured ones of various elements, three of them Sb's, by 10% in the median."}, "notes": ["The parameters are for atoms at rest. Velocities are for the γ ray of 37.13 keV. The coupling is eQVzz, for the ground level's tabulated quadrupole moment Q of −543 mb (Stone, IAEA, INDC(NDS)-0833, 2021).", "The isomer shift is against InSb, from the density at the nucleus by a straight line that is fitted to the measured shifts of 16 sites. In our tests that line put InSb itself at +0.47 mm/s, and not at zero. How well it ranks similar crystals hasn't been tested.", "Spin–orbit coupling is left out, which can move the gradients at and beside Sb. In our tests it moved some heavy elements' by next to nothing, and Bi's in Bi₂Se₃ by over half."], "caution": "Some of these results are doubtful; see the notes after them.", "structure": {"cell": {"a": 3.95, "c": 9.06}, "sites": [["Sr", "1a", 0, 0, 0], ["Ni", "4i", 0, 0.5, 0.3243], ["Sb", "1b", 0, 0, 0.5], ["As", "2h", 0.5, 0.5, 0.1929]], "relaxed_in": "r²SCAN", "starting_structure": "a calculated one from the Alexandria database"}, "values": {"sites": {"Sb": {"isomer_shift_mm_per_s": 1.96, "quadrupole_coupling_mm_per_s": -1.05, "Vzz_1e21_V_per_m2": 2.39, "asymmetry": 0, "Vzz_axis": "along c"}}}, "ground_state": {"method": "r²SCAN", "program": "dft", "energy_above_hull_meV_per_atom": 100, "magnetic_order": "none"}, "notes_on_the_results": {"notes": ["At Sb, a coarser mesh of k-points changes the quadrupole coupling by 0.06 mm/s.", "By Löwdin's projections, Sb's valence shell holds 1.64 s and 3.68 p electrons, of which the p orbital along the axis of Vzz holds 1.20 electrons, and the two across it 1.24 each on average. These counts move charge from anions to cations, so they compare only between sites with like neighbours, and to about 0.03 electron. In our tests an imbalance of under 0.2 electron followed the gradient poorly. In a few test crystals an s electron was worth about −19 mm/s of shift, and a p electron +1."]}, "run_times": {"this_property": ["r²SCAN single point with electric field gradients (8 atoms, 2,700 k-points): 19 s on 16 vCPUs (Intel Xeon).", "r²SCAN single point with electric field gradients (8 atoms, 1,280 k-points): 40 s on 4 vCPUs (Intel Xeon).", "r²SCAN single point (8 atoms, 648 k-points): 57 s on 4 vCPUs (Intel Xeon).", "Together these used 12 vCPU-minutes."]}}